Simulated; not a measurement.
{"material": "amorphous Si₆₅La₃₅ oxynitride with 8% N", "family": "silicate, aluminate and oxynitride glasses", "design": {"Al": 0, "Mg": 0, "Sr": 0, "La": 35, "Y": 0, "Sc": 0, "Ta": 0, "Ti": 0, "nitrogen": 8}, "nominal_atomic_percent": {"Si": 23.59, "La": 12.71, "O": 58.6, "N": 5.1}, "method": "A learned potential (a NEP fitted to r²SCAN) cooled 16 melts of about 400 atoms from 3874 K at 7 K/ps in LAMMPS. Anions were kept from pairing in the melts, and any percentage of N in the name is of the anions. The densities and neighbours are the potential's, at 300 K, over the 16 that stayed amorphous. The mean coordination counts the anions around a cation, which lie within 3.2 Å of La and 2.1 Å of Si, or 0.1 Å more for nitrogen. The neighbours are counted in the same way. The rest are means over small cells, which the potential quenched faster. r²SCAN in the DFT code relaxed the atoms without spin, in a cell whose volume the potential had set, and HSE06 was run on the result. A gap lies between a cell's highest filled and lowest empty levels at Γ, so tail and defect states count. The formation energy is from the elements' crystals and O₂ and N₂ molecules, with no correction. The quench is many orders of magnitude faster than any real melt's, and the glass has no hydrogen or pores, so a deposited film may be denser or lighter. This composition may crystallise, unmix or lose nitrogen when it is really melted.", "check_against_measurements": {"summary": "This method's density was compared with 56 measurements on bulk silicate, aluminate and oxynitride glasses, of which 23 were new after the potential's last refit. It was 4% low on average and 11% low at worst, in the only glass with Ta, and a change between two glasses was off by 3.7% (root mean square). Only one glass had Ti, and every one with nitrogen also had Mg, Sr, Sc, Y or La. The number density is the same quantity over the known mean mass, so it has the same errors. No deposited film was compared, and nor was any gap, formation energy or coordination number.", "properties": {"density": {"bar": "met", "least_change_taken_as_resolved": "8%"}, "number density": {"bar": "met", "least_change_taken_as_resolved": "8%"}}}, "density_g_per_cm3": {"mean": 3.914, "standard_error": 0.011}, "atoms_per_nm3": {"mean": 68.621, "standard_error": 0.198}, "mean_coordination": {"mean": 5.102, "standard_error": 0.013}, "formation_energy_ev_per_atom": {"mean": -3.053, "standard_error": 0.007}, "r2scan_gap_ev": {"mean": 4.067, "standard_error": 0.16}, "hse06_gap_ev": {"mean": 5.236, "standard_error": 0.17}, "each_glass_density_g_per_cm3": [3.907, 3.854, 3.958, 3.96, 3.872, 3.922, 3.978, 3.867, 3.943, 3.893, 3.96, 3.903, 3.831, 3.886, 3.954, 3.941], "neighbours": {"La": {"O": {"number": 6.677, "distance_angstrom": 2.577}, "N": {"number": 0.469, "distance_angstrom": 2.686}}, "Si": {"O": {"number": 3.509, "distance_angstrom": 1.638}, "N": {"number": 0.494, "distance_angstrom": 1.708}}}, "small_cells": {"asked": 6, "relaxed": 6, "with_hse06": 6, "whose_relaxation_ended_early": 0, "with_crystalline_order": 0}, "run_times": ["a learned potential's quench at 7 K/ps in LAMMPS, 4 melts to a run, 4 runs (397 to 402 atoms): 3,584 to 6,104 s each on 4 vCPUs (AMD EPYC).", "a learned potential's quench of 6 small cells in LAMMPS (80 atoms): 297 s on 4 vCPUs (AMD EPYC).", "r²SCAN relaxation, 6 runs (77 to 80 atoms): 42 to 99 s each on 16 vCPUs (Intel Xeon).", "r²SCAN single point, 6 runs (77 to 80 atoms): 8 to 20 s each on 16 vCPUs (Intel Xeon).", "HSE06 single point, 6 runs (77 to 80 atoms): 18 to 46 s each on 16 vCPUs (Intel Xeon)."]}